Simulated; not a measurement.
{"formula": "Rb2LaYS4", "space_group": "P2/m", "property": "spin–orbit splittings at the band edges", "method": {"name": "r²SCAN with spin–orbit coupling", "program": "dft", "known_error": "In our tests on 11 semiconductors with no atom heavier than tellurium, r²SCAN's split-off energies were typically 5% under the measured ones (in Carrier and Wei, arXiv:cond-mat/0403409), while its gaps are usually too narrow, and its spin splittings have had only one test against measurement (Sakano et al., arXiv:1205.3005)."}, "notes": ["The bands, and so the gap, were made self-consistent with spin–orbit coupling, with no atom moved.", "The crystal has an inversion, which with time reversal keeps every level twofold, so no band's spins are split.", "Coordinates of k are in the reciprocal axes of the conventional cell.", "The remaining notes are on the crystal's structure and ground state.", "The gap in r²SCAN+rVV10 is typically 20 to 30% too narrow, by our tests."], "caution": "Some of these results are doubtful; see the notes after them.", "structure": {"cell": {"a": 7.231, "b": 4.17, "c": 7.98, "beta": 107.51}, "sites": [["Rb", "1a", 0, 0, 0], ["Rb", "1e", 0.5, 0.5, 0], ["La", "1f", 0, 0.5, 0.5], ["Y", "1g", 0.5, 0, 0.5], ["S", "2m", 0.2449, 0, 0.6993], ["S", "2n", 0.2788, 0.5, 0.3047]], "relaxed_in": "r²SCAN+rVV10", "starting_structure": "a calculated one from the Alexandria database"}, "values": {"r²SCAN_gap_without_the_coupling_eV": 2.77, "r²SCAN_gap_with_the_coupling_eV": 2.74, "valence_top_at": "Γ", "conduction_bottom_at": "zone-boundary point k = (0.5, 0.5, −0.5)", "valence_spin_splitting_meV": 0, "valence_spin_splitting_coefficient_α_eV_Å": 0, "conduction_spin_splitting_meV": 0, "conduction_spin_splitting_coefficient_α_eV_Å": 0}, "ground_state": {"method": "r²SCAN+rVV10", "program": "dft", "energy_above_hull_meV_per_atom": 11, "magnetic_order": "none"}, "notes_on_the_results": {"notes": ["Without the coupling, the valence edge at Γ has three levels within 208 meV. With it, the second pair of levels there lies 79 meV lower than the first, and the third 248 meV lower. The closest fit to one threefold level has a split-off energy of 110 meV. That doesn't count as a value, since without the coupling another level lies only 288 meV beyond them, and may be among those pairs.", "Without the coupling, the conduction edge isn't a threefold level that lies clear of the other bands, so it gets no split-off energy."]}, "run_times": {"this_property": ["r²SCAN single point, 2 runs (8 atoms): 9 s (48 k-points) and 11 s (168 k-points) on 4 vCPUs (Intel Xeon).", "r²SCAN single point with band energies, 2 runs (8 atoms, 48 k-points): 14 s (bands at 21 k-points) and 25 s (bands at 96 k-points) on 4 vCPUs (Intel Xeon).", "r²SCAN+SOC single point with band energies (8 atoms, 48 k-points, with a search for the band edges over many further k-points): 20 s on 16 vCPUs (Intel Xeon).", "Together these used 9.3 vCPU-minutes."]}}